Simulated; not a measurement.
{"title": "Sn dissolved in Re", "series": ["Guests in Re, on the host's site", "Sn in elemental metals, on the host's site"], "method": "Plane-wave PAW DFT in our DFT code, in a neutral periodic cell of the ideal crystal, of fixed size, at 0 K, with no zero-point energy or spin–orbit coupling. The learned potential PET-OMat-S 1.0 proposed starting structures, and gives none of the values. r²SCAN relaxed them with quicker settings: a 2×2×2 k-mesh, a smearing of 0.2 eV, coarser grids, larger cores for a host's late metals, and plane waves that fade out around 390 eV. r²SCAN's energies are single points at those structures, on a 6×6×5 mesh (interpolated from a coarser one) with that cutoff at 450 eV and a search for lower electronic and magnetic states, and are extrapolated from a smearing of 0.1 eV to none. PBEsol, RPBE and optB86b-vdW gave single points on the coarse mesh, with spin only where r²SCAN has moments and with those structures stretched to each one's own lattice, and take r²SCAN's correction for the mesh.", "definitions": "A solution energy is that of putting one guest atom in the crystal, and is positive where that costs energy. The guest comes from white (β) Sn. A removed host atom joins the host. A relaxation volume is by how much the defect would swell the crystal at a fixed shape (which the bulk modulus also assumes), from the cell's pressure. The strain energy is roughly what that swelling would take off the solution energy, and hasn't been taken off. A route's highest saddle includes the making of any vacancy, and so is its activation energy in equilibrium, along its easiest direction. Routes and sites that aren't listed aren't compared, and may be lower.", "known_errors": "These solution energies haven't been checked against measurements. In metals, solutes' activation energies by vacancies were on average 6% off the measured ones, and their differences 74%. That misses our mark for the differences. In tests, a final mesh 1.6 times as dense moved 9 solution energies by 0.03 eV on average (0.9% of their size, and 0.06 eV at most). Cells of twice the size moved 15 solution energies by 0.05 eV on average (1.4% of their size, and 0.19 eV at most). VASP in our DFT code's place moved 9 solution energies by 0.01 eV on average (0.3% of their size, and 0.03 eV at most).", "host": {"name": "Re", "structure": "hexagonal close-packed", "space_group": "P6_3/mmc (194)", "r²SCAN lattice constants, Å": [2.759, 2.759, 4.46], "r²SCAN bulk modulus, GPa": 387, "supercell": "96 sites, at least 11.04 Å from their images"}, "sites": {"on the Re site": {"solution energy, eV": {"r²SCAN": 1.22, "PBEsol": 1.31, "RPBE": 1.41, "optB86b-vdW": 1.41}, "agreement": "r²SCAN, PBEsol, RPBE and optB86b-vdW put it from 1.22 to 1.41 eV, a spread of 16% of r²SCAN's value.", "in r²SCAN": {"guest's nearest atoms' distances, Å": {"Re": [2.8, 2.8, 2.8, 2.8, 2.81, 2.81, 2.81, 2.81, 2.81, 2.81, 2.82, 2.82]}, "guest's Bader charge, e": 0.32, "guest's Bader volume, Å³": 14.7, "guest's moment, μB": 0.0, "relaxation volume, Å³": 4.5, "those distances in the perfect crystal, Å": {"Re": [2.74, 2.74, 2.74, 2.74, 2.74, 2.74, 2.76, 2.76, 2.76, 2.76, 2.76, 2.76]}, "guest's distance from the site, Å": 0.0, "largest move of a host atom, Å": 0.1, "strain energy of the fixed cell, eV": 0.02, "atoms around the guest (x y z from it, Å)": "Re 1.42 -2.42 0.00; Re 2.80 -0.02 0.00; Re -1.38 2.44 0.00; Re -2.80 -0.03 0.00; Re 1.38 2.44 0.00; Re -1.42 -2.42 0.00; Re -1.39 -0.81 2.31; Re 0.00 1.61 -2.31; Re -1.39 -0.80 -2.31; Re 0.00 1.61 2.31; Re 1.39 -0.81 2.31; Re 1.39 -0.81 -2.31"}}}, "compared": {"each route's highest saddle over the guest on its lowest site, eV": {"by vacancies": {"r²SCAN": 4.73, "PBEsol": 4.95, "RPBE": 4.48, "optB86b-vdW": 4.73}}}, "run_times": ["r²SCAN relaxation of the perfect supercell, in our DFT code (96 atoms): 49 s on 16 vCPUs (AMD EPYC).", "r²SCAN single points at the full cutoff, on the fine mesh with a search for lower electronic states, and on the coarse mesh, in our DFT code (96 atoms): 520 s on 16 vCPUs (AMD EPYC).", "single points in PBEsol, RPBE, optB86b-vdW, in our DFT code (96 atoms): 114 s on 8 vCPUs (AMD EPYC).", "relaxations of a reference crystal or molecule in each functional, in our DFT code, 4 runs (2 to 4 atoms): 7 to 54 s each on 8 vCPUs (AMD EPYC).", "a search for single sites' forms with the learned potential PET-OMat-S 1.0, which only proposes structures (96 atoms): 63 s on 4 vCPUs (AMD EPYC).", "r²SCAN relaxations of one site, in our DFT code (96 atoms): 81 s on 8 vCPUs (AMD EPYC).", "r²SCAN single points at the full cutoff, on the fine mesh with a search for lower electronic states, and on the coarse mesh, in our DFT code (96 atoms): 33 s on one H100.", "single points in PBEsol, RPBE, optB86b-vdW, in our DFT code (96 atoms): 10 s on one H100."]}